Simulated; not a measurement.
{"formula": "FePd4CuGa2", "space_group": "P4/mmm", "property": "plasma frequency and Fermi velocity", "method": {"name": "r²SCAN", "program": "The DFT code and BoltzTraP2 26.3.1", "known_error": "In our tests on 28 metals, its plasma frequencies missed the measured ones by 13% in the median and were mostly too high, most of all in the magnets Fe and FeSn, at 1.7 and 2.6 times the measured."}, "notes": ["BoltzTraP2 interpolated the bands from 3927 irreducible k-points. The sums over the Fermi surface are at 300 K, without spin–orbit coupling. The plasma frequency is Drude's, unscreened. All electrons are taken to have one mean free path λ, which isn't calculated. Correlations that make electrons heavier are left out.", "These are the figures of the magnetic order that is given, and can change much with that order.", "The remaining notes are on the crystal's structure and ground state.", "r²SCAN puts the magnetic metals Cr, Fe and Co too low in energy beside many of their compounds, so one that has been made can seem unstable, most of all where that element is among its competing phases.", "r²SCAN can give a metal moments that are too large, or that the real one lacks, and can choose the wrong order."], "caution": "The crystal's structure or ground state is in some doubt; see the notes after the results.", "structure": {"cell": {"a": 4.433, "c": 5.668}, "sites": [["Fe", "1a", 0, 0, 0], ["Pd", "4i", 0, 0.5, 0.2485], ["Cu", "1d", 0.5, 0.5, 0.5], ["Ga", "1b", 0, 0, 0.5], ["Ga", "1c", 0.5, 0.5, 0]], "relaxed_in": "r²SCAN", "starting_structure": "a calculated one from the Open Quantum Materials Database"}, "values": {"plasma_frequency_eV": 4.55, "rms_fermi_velocity_1e5_m_per_s": 5.1, "resistivity_times_mean_free_path_1e-16_ohm_m2": 13.9, "lowest_plasma_frequency_eV": 2.83, "highest_plasma_frequency_eV": 5.2, "resistivity_times_mean_free_path_along_best_axis_1e-16_ohm_m2": 10.8, "resistivity_times_mean_free_path_along_worst_axis_1e-16_ohm_m2": 32.2}, "ground_state": {"method": "r²SCAN", "program": "dft", "energy_above_hull_meV_per_atom": 61, "magnetic_order": "antiferromagnetic", "kind_of_order_is_decided_in_this_method": false}, "notes_on_the_results": {"notes": ["The plasma frequency is 5.20 eV in the ab plane and 2.83 along c, with a root mean square of 4.55. On their own k-mesh, these sums have 0.42 states per eV and atom at the Fermi level.", "The resistivity times λ is 10.8 × 10⁻¹⁶ Ω m² in the ab plane and 32.2 along c, with a harmonic mean of 13.9.", "The remaining notes are on the crystal's structure and ground state.", "The magnetic order is undecided, since the lowest states are too close to rank with confidence."]}, "run_times": {"this_property": ["r²SCAN single point with band energies, 27 runs (16 atoms, 384 k-points, spin-polarised): from 24 s (bands at 45 k-points) to 80 s (bands at 320 k-points) on 16 vCPUs (AMD EPYC), summing to 21 min.", "BoltzTraP2, band interpolation and Boltzmann transport, 5 runs (16 atoms, 20 bands): from 7 s (45 irreducible k-points) to 25 s (1,518 irreducible k-points) on 4 vCPUs (AMD EPYC), summing to 59 s.", "BoltzTraP2, band interpolation and Boltzmann transport (16 atoms, 20 bands, 3,927 irreducible k-points): 89 s on 32 vCPUs (AMD EPYC).", "Together these used 6.4 vCPU-hours."]}}